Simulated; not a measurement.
{"formula": "Sr2TiVO6", "space_group": "C2/m", "property": "Bader charges", "method": {"name": "r²SCAN+U (U = 1.4 eV on Ti and 1 eV on V), with Bader's analysis of the density", "program": "our DFT code", "known_error": "In our tests on over 100 crystals, our DFT code's and VASP's mean charges of an element differed by 0.01 e in the median, and by about 0.3 e at most, in perchlorates, where our DFT code's match a calculation with all the electrons."}, "notes": ["A Bader charge is not an oxidation state: in a salt it's usually smaller, and in an alloy it also counts how the atoms share the space.", "Our own script averages the atoms' charges, and gives any maximum of the density on a bond between two like atoms of a non-metal or metalloid to those atoms.", "The remaining notes are on the crystal's structure and ground state.", "r²SCAN+U can choose the wrong magnetic order, or give one to a crystal that really has none.", "A U can give moments to a compound with one d electron that really has none, as it does the metal SrVO₃, and VO₂, whose ions really pair.", "With a U, an order of the d orbitals can distort a crystal far more than it really does."], "values": {"mean_charges_e": {"Sr": 1.63, "Ti": 2.36, "V": 2.23, "O": -1.31}, "mean_basin_volumes_Å3": {"Sr": 15.3, "Ti": 6.6, "V": 6.6, "O": 12.2}}, "structure": {"cell": {"a": 9.515, "b": 5.499, "c": 5.451, "beta": 124.85}, "sites": [["Sr", "4i", 0.2503, 0, 0.7503], ["Ti", "2a", 0, 0, 0], ["V", "2d", 0, 0.5, 0.5], ["O", "4i", 0.2493, 0, 0.2552], ["O", "8j", 0.0031, 0.2519, 0.749]], "relaxed_in": "r²SCAN+U (U = 1.4 eV on Ti and 1 eV on V)", "starting_structure": "a calculated one from the Alexandria database"}, "ground_state": {"method": "r²SCAN+U", "program": "our DFT code", "energy_above_hull_meV_per_atom": 9, "magnetic_order": "antiferromagnetic"}, "notes_on_the_results": {"notes": ["The remaining notes are on the crystal's structure and ground state.", "The crystal's structure is within 0.1 Å of space group Fm-3m.", "The crystal's relaxation began in space group Fm-3m with 10 atoms in the primitive cell, and didn't keep that symmetry."]}, "run_times": {"this_property": ["Our DFT code, r²SCAN+U single point with Bader charges (20 atoms, 256 k-points, spin-polarised): 61 s on 16 vCPUs (AMD EPYC)."]}}